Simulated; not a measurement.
{"formula": "Co2Ni2Pt", "space_group": "C2/m", "property": "orbital make-up of the electronic states", "method": {"name": "r²SCAN, with Löwdin's projections of the states", "program": "our DFT code", "known_error": "In our tests on 61 crystals, our DFT code and VASP agreed within 0.05 eV on a centre and 1 point on a share nine times in ten, but another choice of orbitals often changes a share by 10 to 60% of itself, and typically moves a centre by 0.1 eV, or by 0.3 for an early metal's d and 0.7 for a metal's p."}, "notes": ["Our DFT code projects the states on free atoms' orbitals, made orthogonal by Löwdin's method, and our own script averages over energy, so counts and shares are approximate.", "A shell's centre is the mean energy of the middle 80% of its filled states, over all its element's atoms, and its marks are the means around their 10% and 90% points. Its count includes its share of the bonds, so a formally empty shell has one too.", "Energies are from the Fermi level, and states are counted down to −12 eV. A shell may have gaps between its marks, so its centre is a mean and needn't be a level. Weight in a distant band can pull a mark far out, and the centre too.", "Densities of states are of both spins, and are converged to about 5%, except beside narrow peaks and in dips. Those at the Fermi level are averaged over about 0.1 eV, so beside a steep edge they take in its tail.", "The rest of the states lies in shells that aren't named, such as most elements' outer s, or in no orbital, as between the atoms. Most metals' empty p shells aren't projected on, so their neighbours' counts and shares take in part of that weight.", "These states are calculated without spin–orbit coupling, which would split Pt 5d.", "The remaining notes are on the crystal's structure and ground state.", "r²SCAN puts the magnetic metals Cr, Fe and Co too low in energy beside many of their compounds, so one that has been made can seem unstable, most of all where that element is among its competing phases.", "r²SCAN can give a metal moments that are too large, or that the real one lacks, and can choose the wrong order."], "structure": {"cell": {"a": 7.899, "b": 3.645, "c": 5.587, "beta": 133.14}, "sites": [["Co", "4i", 0.1934, 0, 0.596], ["Ni", "4i", 0.4039, 0, 0.2096], ["Pt", "2a", 0, 0, 0]], "relaxed_in": "r²SCAN", "starting_structure": "a calculated one from the Alexandria database"}, "values": {"filled_shells": {"Co 3d": {"electrons_per_atom": 7.7, "centre_eV": -2.88, "lower_mark_eV": -5.2, "upper_mark_eV": -0.8}, "Ni 3d": {"electrons_per_atom": 8.8, "centre_eV": -2.27, "lower_mark_eV": -4.5, "upper_mark_eV": -0.8}, "Pt 5d": {"electrons_per_atom": 9.0, "centre_eV": -4.16, "lower_mark_eV": -6.0, "upper_mark_eV": -1.2}}, "states_at_the_fermi_level_per_eV_per_atom": 0.95, "mean_states_per_eV_per_atom_in_ranges_from_the_fermi_level": {"−1.5 to 0 eV": 1.36, "−0.3 to 0 eV": 0.79, "0 to 0.3 eV": 0.95, "0 to 1.5 eV": 0.89}, "shares_at_the_fermi_level_percent": {"Co 3d": 44, "Ni 3d": 38, "Pt 5d": 9, "the rest": 10}, "states_at_the_fermi_level_per_eV_per_atom_of_its_element": {"Co 3d": 1.04, "Ni 3d": 0.9, "Pt 5d": 0.41}}, "ground_state": {"method": "r²SCAN", "program": "our DFT code", "energy_above_hull_meV_per_atom": 37, "magnetic_order": "ferromagnetic"}, "notes_on_the_results": {"notes": ["Within 1.5 eV of the Fermi level the density of states, per eV and atom and averaged over about 0.1 eV, is highest (2.36) at −1.30 eV. Within 1.5 eV of the Fermi level it is lowest (0.37) at the upper end of that range."]}, "run_times": {"this_property": ["Our DFT code, r²SCAN single point with density of states (5 atoms, 12×12×12 k-mesh, 21×21×21 k-mesh for the density of states, spin-polarised): 2.3 min on 16 vCPUs (AMD EPYC)."]}}